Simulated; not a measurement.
{"formula": "Sb", "space_group": "R-3m", "property": "relaxed structure and ground state", "method": {"name": "optB86b-vdW", "program": "VASP 6.6.1", "in_general": "The crystal is relaxed with density functional theory in VASP, a plane-wave PAW code, using optB86b-vdW, a nonlocal van der Waals functional, with spin. DFT starts from a learned potential's guess (PET-MAD or PET-OMat) where that lies near the starting structure, and from the starting structure too where the guess goes far. A few collinear magnetic orders are tried wherever a moment survives, and the relaxation keeps the starting symmetry unless such an order lowers it. All this is at 0 K, for perfectly ordered crystals, without zero-point energy, spin–orbit coupling or a Hubbard U. VASP gives the energies, forces and stresses, and our own optimiser moves the atoms and the cell, with the stress corrected for the finite cutoff."}, "structure": {"cell": {"a": 4.359, "c": 11.307}, "sites": [["Sb", "6c", 0, 0, 0.2337]], "relaxed_in": "optB86b-vdW", "starting_structure": "a measured one from the Crystallography Open Database", "before_relaxation": {"space_group": "R-3m", "cell": {"a": 4.308, "c": 11.274}, "sites": [["Sb", "6c", 0, 0, 0.2335]]}}, "values": {"volume_Å3_per_atom": 31.01, "density_g_per_cm3": 6.52, "formation_energy_eV_per_atom": 0.0, "band_gap_eV": 0.0, "magnetic_order": "none"}, "measured": ["Measured at 299 K: a = 4.308 Å and c = 11.274 Å (Schiferl and Barrett, Journal of Applied Crystallography, 1969; COD 9009655). The relaxed volume is 2.7% larger. In the measured cell, the relaxed fractional coordinates put every atom within 0.01 Å of its measured place."], "notes_on_the_results": {"notes": ["Relaxed Sb: space group R-3m, 2 atoms in the primitive cell, 31.01 Å³ per atom, 6.52 g/cm³", "Neighbours: Sb has 6 Sb (3 at 2.94 and 3 at 3.38 Å) [octahedron, uneven bonds, angles 80 to 96°].", "The strongest bonds, judged by their lengths, form a three-dimensional network, which would be layers without the Sb–Sb bonds of 3.38 Å or more.", "Formation energy: 0.000 eV per atom, from rhombohedral Sb (space group R-3m).", "Magnetism: no moments survive from a start with parallel spins.", "Band gap (optB86b-vdW): none, as the valence and conduction bands overlap, by at least 0.35 eV. The density of states at the Fermi level, averaged over about 0.1 eV, is 0.06 per eV per atom."]}, "run_times": {"this_calculation": ["VASP, optB86b-vdW single point (2 atoms, 108 k-points, spin-polarised, light settings): 19 s on 16 vCPUs (Intel Xeon).", "The learned potential PET-OMat, finite-difference Hessian to precondition DFT's relaxation, 2 runs (2 atoms): 7 to 11 s each on 4 vCPUs (AMD EPYC).", "VASP, optB86b-vdW relaxation, 2 runs (2 atoms): 58 s (162 k-points, 4 steps) and 77 s (7×7×7 k-mesh, 5 steps) on 16 vCPUs.", "VASP, optB86b-vdW single point with band energies (2 atoms, 7×7×7 k-mesh, bands at 936 k-points): 75 s on 16 vCPUs (AMD EPYC).", "Together these used 62 vCPU-minutes."]}}